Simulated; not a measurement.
{"formula": "Rb2Au3Tl", "space_group": "Pmma", "property": "Seebeck coefficient against doping and temperature", "of": {"carriers": "holes"}, "method": {"name": "Boltzmann equation at a constant relaxation time, on HSE06's bands with spin–orbit coupling, as our own script fitted them to its levels and r²SCAN's", "program": "The DFT code and BoltzTraP2 26.3.1", "known_error": "In our tests on five undoped semimetals at 300 K, it had the wrong sign in two, and missed the measured coefficients by 8 to 79 μV/K, while it gave another, Fe₂VAl, a false gap of about 1 eV. In later tests with the DFT code on ScAs and WSi₂, whose bands overlap by over 1 eV, it had the right signs, and missed their small coefficients by up to 7 μV/K. Our only test on a doped crystal whose bands overlap by over 0.1 eV in r²SCAN was Cu₃SbSe₄, which is really a semiconductor, and there it missed measured coefficients by up to 370 μV/K. Our checks add no k-points between the lines that a note describes, so a value can occasionally be off by several times what they show, above all where many bands cross near an edge, as in a supercell."}, "notes": ["Each mass is that of one parabolic band with as many holes and the same conductivity or Seebeck coefficient. Those are of the holes alone, and count the undoped crystal's own among them.", "The values without an axis are for grains of all orientations side by side.", "While one sign of carrier conducts, the coefficient depends on how the relaxation time changes with energy, and not on its length. The second set of values has scattering in proportion to the density of states, which in doped crystals missed measurements by more, nearly always falling short, and sometimes had the wrong sign. Among undoped semimetals it had the measured sign in CoSi, NbP, NbAs, TaAs and ScAs, but on r²SCAN's bands not in Fe₂VAl.", "Doping only moves the Fermi level in the static crystal's bands, which is crude at 10²¹ per cm³. Phonon drag and polarons are left out, and whether the crystal can be so doped or so heated isn't calculated."], "caution": "Some of these results are doubtful; see the notes after them.", "structure": {"cell": {"a": 5.719, "b": 6.833, "c": 9.123}, "sites": [["Rb", "2e", 0.25, 0, 0.3709], ["Rb", "2f", 0.25, 0.5, 0.1317], ["Au", "2a", 0, 0, 0], ["Au", "4k", 0.25, 0.2087, 0.7849], ["Tl", "2f", 0.25, 0.5, 0.5736]], "relaxed_in": "r²SCAN", "starting_structure": "a measured one from the Crystallography Open Database"}, "values": {"net_doping_per_cm3": [1e+18, 1e+19, 1e+20, 1e+21], "seebeck_coefficient_microvolt_per_K": {"300 K": [-4, -4, -2, 3], "600 K": [-7, -7, -4, 6], "900 K": [-14, -14, -10, 10]}, "seebeck_coefficient_with_scattering_by_density_of_states_microvolt_per_K": {"300 K": [-2, -1, 3, 12], "600 K": [-3, -3, -2, 5], "900 K": [-6, -6, -6, -2]}, "seebeck_coefficient_by_axis_microvolt_per_K": {"a": {"300 K": [9, 9, 10, 15], "600 K": [24, 24, 26, 25], "900 K": [32, 33, 35, 35]}, "b": {"300 K": [-18, -17, -15, -20], "600 K": [-36, -36, -33, -28], "900 K": [-54, -54, -52, -33]}, "c": {"300 K": [-9, -9, -7, -17], "600 K": [-21, -20, -18, -27], "900 K": [-35, -35, -33, -31]}}, "conductivity_over_relaxation_time_1e18_per_ohm_m_s": {"300 K": [55, 55, 54, 61], "600 K": [56, 56, 56, 61], "900 K": [59, 59, 58, 61]}, "conductivity_over_relaxation_time_by_axis_1e18_per_ohm_m_s": {"a": {"300 K": [67, 67, 69, 120], "600 K": [68, 68, 71, 120], "900 K": [71, 71, 74, 120]}, "b": {"300 K": [52, 51, 48, 31], "600 K": [54, 54, 50, 32], "900 K": [57, 57, 53, 33]}, "c": {"300 K": [46, 46, 44, 33], "600 K": [47, 47, 45, 33], "900 K": [49, 49, 47, 34]}}, "undoped_seebeck_coefficient_microvolt_per_K": {"300 K": -4, "600 K": -8, "900 K": -14}, "undoped_seebeck_coefficient_with_scattering_by_density_of_states_microvolt_per_K": {"300 K": -2, "600 K": -3, "900 K": -6}, "undoped_seebeck_coefficient_by_axis_microvolt_per_K": {"a": {"300 K": 9, "600 K": 24, "900 K": 32}, "b": {"300 K": -18, "600 K": -36, "900 K": -54}, "c": {"300 K": -9, "600 K": -21, "900 K": -35}}, "undoped_conductivity_over_relaxation_time_1e18_per_ohm_m_s": {"300 K": 55, "600 K": 56, "900 K": 59}, "undoped_conductivity_over_relaxation_time_by_axis_1e18_per_ohm_m_s": {"a": {"300 K": 67, "600 K": 68, "900 K": 71}, "b": {"300 K": 52, "600 K": 54, "900 K": 57}, "c": {"300 K": 46, "600 K": 47, "900 K": 49}}, "undoped_carriers_of_each_sign_per_cm3": {"300 K": 2.1e+20, "600 K": 2.3e+20, "900 K": 2.7e+20}, "fermi_level_below_the_valence_band_top_eV": {"300 K": [0.25, 0.25, 0.28, 0.53], "600 K": [0.25, 0.25, 0.28, 0.53], "900 K": [0.25, 0.25, 0.28, 0.52]}, "conductivity_mass_in_electron_masses": {"300 K": [0.21, 0.21, 0.24, 0.47], "600 K": [0.24, 0.24, 0.26, 0.49], "900 K": [0.27, 0.27, 0.29, 0.51]}, "seebeck_mass_in_electron_masses": {"300 K": [0.38, 0.38, 0.39, 0.24], "600 K": [0.42, 0.42, 0.43, 0.28], "900 K": [0.43, 0.43, 0.43, 0.34]}, "highest_power_factor_over_relaxation_time_1e10_W_per_m_K2_s": {"300 K": 0.17, "600 K": 0.26, "900 K": 0.67}, "doping_at_that_power_factor_per_cm3": {"300 K": 4e+20, "600 K": 7e+20, "900 K": 1e+21}, "seebeck_coefficient_at_that_power_factor_microvolt_per_K": {"300 K": 5, "600 K": 7, "900 K": 10}, "overlap_of_these_bands_eV": 0.54}, "ground_state": {"method": "r²SCAN", "program": "dft", "energy_above_hull_meV_per_atom": 0, "magnetic_order": "none"}, "notes_on_the_results": {"notes": ["The bands are r²SCAN's, corrected by a fit to HSE06's own levels at 48 k-points. Near the edges the fit misses a point that is left out of it by about 14 meV, on average.", "The bands have an overlap of 0.54 eV, against an overlap of 0.41 eV in r²SCAN with spin–orbit coupling. A narrow gap or an overlap can change much with the method, and these results with it. HSE06 was made self-consistent on a thin k-mesh, which can widen a narrow gap by about 0.05 eV.", "Within 0.3 eV of their top, the valence bands have maxima at a point near k = (0.07, 0.5, 0) (2 valleys) and at a point near k = (0.08, 0.12, 0.5) (4 valleys, 0.01 eV lower). Here k is in the reciprocal axes of the conventional cell. Valleys with a barrier of under 15 meV between them count as one. Where two bands cross, the interpolation can make the crossing look like a valley.", "The sums count the calculated bands' states within 1.2 eV of the band edges, with BoltzTraP2's limit on the Fermi function's argument (fd._FD_XMAX) set to 60. For the second set, our script finds the mean squared velocity at each energy in bins of 0.005 meV, on up to eight randomly shifted k-meshes.", "BoltzTraP2 interpolated the bands from 1,665 k-points that symmetry leaves distinct, and misses further points near the edges by about 1 meV. The crystal's lattice planes lie up to 9.1 Å apart, so each k-point near a band edge was put on a line of 12 across the zone, at right angles to those planes. As a check, the sums were repeated with lines of half as many, and with a Fourier series that is smoother from one line to the next, and on a coarser mesh of the interpolated bands, each time with other random shifts. That changes the given tables of Seebeck coefficients and conductivities by 2% or less, with a coefficient's size taken as at least 86 μV/K and at most 500.", "If the real crystal has a gap, even HSE06 may leave it too narrow or closed, since the structure was relaxed without one, which can move the bonds that set it.", "The undoped crystal's own electrons and holes change the coefficient by 10 μV/K or more up to 10²⁰ per cm³ at 300 K, up to 10²¹ at 600 K and up to 10²¹ at 900 K, and the second set's often at heavier doping and lower temperature too. Those values, of which some even have their sign reversed, hang on the overlap, and on giving electrons and holes the same relaxation time.", "The undoped values hang on the overlap, and the coefficient above all on the assumption that electrons and holes have the same relaxation time.", "The highest power factor is sought among the dopings of 10¹⁷ to 10²¹ per cm³ that give the coefficient the carriers' own sign, and leave the Fermi level within 0.5 eV of the overlap. At 900 K it is still rising at one of those limits. At 300, 600 and 900 K its coefficient is under 100 μV/K in size, so the carriers' own conduction of heat would leave a poor thermoelectric."]}, "run_times": {"this_property": ["r²SCAN+SOC single point with band energies, 16 runs (12 atoms, 160 k-points): from 21 s (bands at 3 k-points) to 1.9 min (bands at 81 k-points) on 16 vCPUs, summing to 12 min.", "Gaussian-process model of a hybrid's correction to the bands, 4 runs: 1 to 2 s each on 4 vCPUs (AMD EPYC), summing to 7 s.", "HSE06+SOC single point with band energies, 4 runs (12 atoms, 12 k-points, light settings): from 63 s (bands at 9 k-points) to 3.1 min (bands at 12 k-points) on 32 vCPUs, summing to 6.7 min.", "r²SCAN+SOC single point with band energies, 12 runs (12 atoms, 160 k-points): from 52 s (bands at 84 k-points) to 2.6 min (bands at 83 k-points) on 16 vCPUs (Intel Xeon), summing to 21 min.", "BoltzTraP2, band interpolation and Boltzmann transport, 4 runs (12 atoms, 9 bands): from 34 s to 86 s (both of those: 1,665 irreducible k-points) on 4 vCPUs (Intel Xeon), summing to 4.0 min.", "BoltzTraP2, band interpolation and search for valleys (12 atoms, 9 bands, 668 irreducible k-points): 17 s on 4 vCPUs (Intel Xeon).", "Together these used 13 vCPU-hours."]}}